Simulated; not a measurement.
{"series": "Substitutes for Ga, and its vacancy, at the Lomer edge dislocation (Ga core) in GaP", "what_changes": "the defect", "about": "These values are gathered from the members' own records, and the series may have further members that aren't given here. A pair of members is compared in the methods that have both. The methods disagree on it if two put it in opposite orders, each by more than any stated margin, and it's otherwise too close to tell if one is within that margin. Signs are counted likewise. A percentage is null where the mean size is within the margin. Agreement between methods doesn't show that they're right.", "quantities": [{"quantity": "the binding energy at the best place found, with the Fermi level at mid-gap unless a note says otherwise, in eV (positive for attraction)", "methods_and_checks": ["Plane-wave PAW DFT, on periodic arrays of dislocations 1 to 4 nm apart. r²SCAN relaxed the structures, and the other methods are single points. This kind of calculation missed its small check against measurements. In Si, r²SCAN binds neutral O 44% and neutral B 90% more strongly than measured, and neutral Au 53% more weakly, though measurements average over sites. A weaker check of sites, mostly against images of nitride alloys, passed with 9 of 10: in eight cases in GaN, AlN and diamond (four from one experiment) r²SCAN puts the solute on the observed side of the core, as its size alone would, and in GaN it picks the dislocation that gathers more Al, but not the one that gathers more Mg. Binding energies in other hosts, and the charge levels, are unchecked."], "members": [{"member": "vacancy", "note": "Its charge is +1 at the core and −2 in the perfect crystal. Its record lists doubts.", "r²SCAN": 2.23, "HSE06": 2.81, "dielectric-dependent r²SCAN hybrid": 2.44}, {"member": "Be", "note": "Its charge is −1 at the core and −1 in the perfect crystal. Its record lists other doubts.", "r²SCAN": -0.04, "HSE06": -0.06, "dielectric-dependent r²SCAN hybrid": -0.04}, {"member": "B", "note": "Its record lists doubts.", "r²SCAN": 1.26, "HSE06": 1.29, "dielectric-dependent r²SCAN hybrid": 1.29}, {"member": "C", "note": "Its charge is +1 at the core and +1 in the perfect crystal. The guest has left its site and is bonded to Ga, as when it changes places with a neighbour, both at the core and in the perfect crystal. Its record lists doubts.", "r²SCAN": 2.45, "HSE06": 2.55, "dielectric-dependent r²SCAN hybrid": 2.54}, {"member": "Mg", "note": "Its charge is −1 at the core and −1 in the perfect crystal. Its record lists doubts."}, {"member": "Al", "note": "Its record lists other doubts.", "r²SCAN": 0.04, "HSE06": 0.04, "dielectric-dependent r²SCAN hybrid": 0.04}, {"member": "Si", "note": "Its charge is +1 at the core and +1 in the perfect crystal. Its record lists doubts.", "r²SCAN": 1.13, "HSE06": 1.19, "dielectric-dependent r²SCAN hybrid": 1.17}, {"member": "P", "note": "Its charge is +2 at the core and +1 in the perfect crystal. Its record lists doubts.", "r²SCAN": 2.29, "HSE06": 2.54, "dielectric-dependent r²SCAN hybrid": 2.43}, {"member": "Ti", "note": "Its record lists doubts.", "r²SCAN": 0.62, "HSE06": 0.63, "dielectric-dependent r²SCAN hybrid": 0.64}, {"member": "Mn", "note": "Its charge is −1 at the core and −1 in the perfect crystal. Its record lists doubts.", "r²SCAN": 0.26, "HSE06": 0.34, "dielectric-dependent r²SCAN hybrid": 0.33}, {"member": "Zn", "note": "Its charge is −1 at the core and −1 in the perfect crystal. Its record lists other doubts.", "r²SCAN": 0.06, "HSE06": 0.07, "dielectric-dependent r²SCAN hybrid": 0.06}, {"member": "Ge", "note": "Its charge is +1 at the core and +1 in the perfect crystal. Its record lists doubts.", "r²SCAN": 1.16, "HSE06": 1.2, "dielectric-dependent r²SCAN hybrid": 1.21}, {"member": "As", "note": "Its charge is +2 at the core and +1 in the perfect crystal. Its record lists doubts.", "r²SCAN": 1.96, "HSE06": 2.21, "dielectric-dependent r²SCAN hybrid": 2.11}, {"member": "Cd", "note": "Its charge is −1 at the core and −1 in the perfect crystal. Its record lists doubts."}, {"member": "In", "note": "Its record lists doubts.", "r²SCAN": 0.53, "HSE06": 0.51, "dielectric-dependent r²SCAN hybrid": 0.53}, {"member": "Sn", "note": "Its charge is +1 at the core and +1 in the perfect crystal. Its record lists doubts.", "r²SCAN": 0.93, "HSE06": 0.96, "dielectric-dependent r²SCAN hybrid": 0.96}]}]}